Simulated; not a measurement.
{"formula": "Cs2SnP2Se6", "space_group": "P2_1/c", "property": "the gap, split-off energies, and Rashba and valley splittings of an insulator", "method": {"name": "a study of the band edges with spin–orbit coupling, starting from the crystal as relaxed in r²SCAN+rVV10", "program": "dft", "settings": {"functional": "r2SCAN"}, "run_in": "r²SCAN with spin–orbit coupling", "as_run": ["The DFT code calculated the crystal again in r²SCAN with spin–orbit coupling, self-consistently and with no atom moved."], "in_general": "The DFT code finds the band edges self-consistently with spin–orbit coupling, on the ground state's structure. A Rashba or other linear coefficient is half the slope at which the spins' branches part, from where time reversal joins them. In r²SCAN, split-off energies lie typically 5% under the measurements in Carrier and Wei (arXiv:cond-mat/0403409). One giant Rashba splitting matches Sakano's photoemission (arXiv:1205.3005). The gaps are too narrow. The DFT code gives the levels and spins. Our own scripts take their differences and slopes, and take the crystal field out of a split-off energy by Hopfield's model."}, "notes": ["The DFT code calculated the crystal again in r²SCAN with spin–orbit coupling, self-consistently and with no atom moved.", "The crystal has an inversion, which with time reversal keeps every level twofold, so no band's spins are split."], "values": {"band_gap_with_spin–orbit_coupling_in_r²SCAN_in_eV": 2.21, "split-off_energy_of_the_valence_edge_in_r²SCAN_in_eV": null, "spin_splitting_at_the_valence_edge_in_r²SCAN_in_meV": 0, "linear_coefficient_of_the_valence_edge's_spin_splitting_in_r²SCAN_in_eV_Å": 0, "share_of_Rashba's_pattern_in_the_valence_edge's_spins_in_r²SCAN_in_%": 0, "share_of_the_valence_edge's_spins_on_one_axis_in_r²SCAN_in_%": null, "overall_share_of_the_valence_edge's_spins_on_one_axis_in_r²SCAN_in_%": null, "split-off_energy_of_the_conduction_edge_in_r²SCAN_in_eV": null, "spin_splitting_at_the_conduction_edge_in_r²SCAN_in_meV": 0, "linear_coefficient_of_the_conduction_edge's_spin_splitting_in_r²SCAN_in_eV_Å": 0, "share_of_Rashba's_pattern_in_the_conduction_edge's_spins_in_r²SCAN_in_%": 0, "share_of_the_conduction_edge's_spins_on_one_axis_in_r²SCAN_in_%": null, "overall_share_of_the_conduction_edge's_spins_on_one_axis_in_r²SCAN_in_%": null, "valley_splitting_of_the_valence_edge_in_r²SCAN_in_meV": 0}, "structure": {"cell": {"a": 10.08, "b": 12.77, "c": 11.274, "beta": 94.26}, "sites": [["Cs", "4e", 0.1093, 0.1628, 0.1012], ["Cs", "4e", 0.3426, 0.6549, 0.8418], ["Sn", "4e", 0.2871, 0.0254, 0.7242], ["P", "4e", 0.0165, 0.0408, 0.4125], ["P", "4e", 0.4684, 0.5797, 0.4648], ["Se", "4e", -0.0038, 0.582, 0.7743], ["Se", "4e", 0.1532, 0.65, 0.1138], ["Se", "4e", 0.2073, 0.1163, 0.4279], ["Se", "4e", 0.2484, 0.564, 0.4421], ["Se", "4e", 0.4621, 0.1976, 0.91], ["Se", "4e", 0.4559, 0.0946, 0.2106]], "relaxed_in": "r²SCAN+rVV10", "starting_structure": "a measured one from the Crystallography Open Database"}, "notes_on_the_results": {"notes": ["Band gap with the coupling: 2.21 eV, indirect, from a point near k = (0, 0, 0.17) to Γ, against 2.23 eV without it. At the conduction edge's k-point the direct gap is only 11 meV wider. Here k is in the reciprocal axes of the conventional cell.", "Without the coupling, neither edge is a threefold level that lies clear of the other bands, so no split-off energy is given."]}, "run_times": {"this_calculation": ["r²SCAN single point, 2 runs (44 atoms): 10 s (8 k-points) and 33 s (36 k-points) on 16 vCPUs (AMD EPYC).", "r²SCAN single point with band energies, 3 runs (44 atoms, 8 k-points): from 29 s to 43 s (both of those: bands at 20 k-points) on 16 vCPUs (AMD EPYC), summing to 1.9 min.", "r²SCAN+SOC single point with band energies (44 atoms, 8 k-points, with a search for the band edges over many further k-points): 74 s on 16 vCPUs (AMD EPYC).", "Together these used 62 vCPU-minutes."]}}